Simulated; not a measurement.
{"formula": "BaYAgTe3", "space_group": "Cmcm", "property": "spin–orbit splittings at the band edges", "method": {"name": "r²SCAN with spin–orbit coupling", "program": "dft", "known_error": "In our tests on 11 semiconductors with no atom heavier than tellurium, r²SCAN's split-off energies were typically 5% under the measured ones (in Carrier and Wei, arXiv:cond-mat/0403409), while its gaps are usually too narrow, and its spin splittings have had only one test against measurement (Sakano et al., arXiv:1205.3005)."}, "notes": ["The bands, and so the gap, were made self-consistent with spin–orbit coupling, with no atom moved.", "The crystal has an inversion, which with time reversal keeps every level twofold, so no band's spins are split.", "Coordinates of k are in the reciprocal axes of the conventional cell.", "The remaining notes are on the crystal's structure and ground state.", "r²SCAN+rVV10 puts Cu's and Ag's filled d levels too high, so such a compound's gap is typically 0.6 to 1.1 eV too narrow, and can close.", "With spin–orbit coupling a gap in r²SCAN+rVV10 is usually too narrow, so it needn't be nearer the real one than the gap without."], "values": {"r²SCAN_gap_without_the_coupling_eV": 1.05, "r²SCAN_gap_with_the_coupling_eV": 0.82, "valence_top_at": "Γ", "conduction_bottom_at": "zone-boundary point k = (0, 1, 0)", "valence_spin_splitting_meV": 0, "valence_spin_splitting_coefficient_α_eV_Å": 0, "conduction_spin_splitting_meV": 0, "conduction_spin_splitting_coefficient_α_eV_Å": 0}, "structure": {"cell": {"a": 4.505, "b": 14.955, "c": 11.417}, "sites": [["Ag", "4c", 0, 0.4683, 0.25], ["Ba", "4c", 0, 0.7551, 0.25], ["Y", "4a", 0, 0, 0], ["Te", "4c", 0, 0.0797, 0.25], ["Te", "8f", 0, 0.3608, 0.0509]], "relaxed_in": "r²SCAN+rVV10", "starting_structure": "a measured one from the Crystallography Open Database"}, "ground_state": {"method": "r²SCAN+rVV10", "program": "dft", "energy_above_hull_meV_per_atom": 0, "magnetic_order": "none"}, "notes_on_the_results": {"notes": ["Without the coupling, the valence edge at Γ has three levels within 230 meV. With it, the second pair of levels there lies 139 meV lower than the first, and the third 752 meV lower. The closest fit to one threefold level has a split-off energy of 661 meV. That doesn't count as a value, since without the coupling another level lies 738 meV lower, and the coupling here may be strong enough to mingle the two.", "Without the coupling, the conduction edge isn't a threefold level that lies clear of the other bands, so it gets no split-off energy."]}, "run_times": {"this_property": ["r²SCAN single point, 2 runs (12 atoms): 11 s (24 k-points) and 41 s (120 k-points) on 4 vCPUs.", "r²SCAN single point with band energies (12 atoms, 24 k-points, bands at 49 k-points): 8 s on 16 vCPUs (AMD EPYC).", "r²SCAN single point with band energies (12 atoms, 24 k-points, bands at 8 k-points): 25 s on 4 vCPUs (Intel Xeon).", "r²SCAN+SOC single point with band energies (12 atoms, 24 k-points, with a search for the band edges over many further k-points): 26 s on 16 vCPUs (AMD EPYC).", "Together these used 14 vCPU-minutes."]}}